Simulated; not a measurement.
{"formula": "Cs2Ba3Cu2Sb2S10", "space_group": "C2/m", "property": "point defect", "of": {"defect": "S vacancy", "site": ["S", "8j", 0.063, 0.1448, 0.7359]}, "method": {"name": "DD-RSH-CAM supercell at one k-point, with the atoms held where r²SCAN+rVV10 left them after a search in PBEsol, and corrected for its size", "program": "VASP 6.6.1, with our DFT code for the band gap and the permittivities, and pydefect 0.10.1 for the correction", "known_error": "Seven anion vacancies' levels were 0.2 eV from measured ones on average."}, "notes": ["Charges from +4 to 0 were calculated, in a supercell of 57 atoms whose images lie 9.9 Å apart. There, at one mean-value k-point, away from Γ, VASP relaxed 14 defect structures with PBEsol, and then, with r²SCAN+rVV10, the best at each charge that the defect held. A relaxation stops, often at its first step in the second functional, once it is predicted to gain under 4 meV more in the first or 8 meV in the second, and that gain is counted. One that runs out of steps may have up to 50 meV left. The size correction (after Kumagai and Oba) uses a static permittivity of 10.0 to 14.6 by axis. Of three sites it is on the one that is lowest at a charge of +2, by 0.28 and 0.37 eV in PBEsol. Its other charges were started only there, and on another site its levels may differ.", "VASP then ran DD-RSH-CAM on two of the defect's structures and on the perfect cell, with the atoms held. Those are the states that were stable in r²SCAN or might become so, and the hybrid hasn't tested any other charge. The valence-band top is the perfect cell's highest level, moved by r²SCAN's step from its k-point to the true top, and the gap of 3.1 eV is DD-RSH-CAM's by our DFT code. These values leave out spin–orbit coupling, which hardly changes the ground state's gap. DD-RSH-CAM's share of exact exchange falls from 100% at short range to 18% at long range, which is the inverse of the crystal's electronic permittivity, and is half way between at 0.4 Å. In our tests DD-RSH-CAM gives Cu₂O its measured gap, but makes those of CuCl, CuBr and CuI 0.5 to 0.8 eV too wide.", "Only the nearest neighbours are listed, so longer bonds may be left out.", "The remaining notes are on the crystal's structure and ground state.", "r²SCAN+rVV10 puts Cu's and Ag's filled d levels too high, so such a compound's gap is typically 0.6 to 1.1 eV too narrow, and can close."], "caution": "Some of these results are doubtful; see the notes after them.", "values": {"host_band_gap_eV": 3.09, "stable_charges": [1, 0], "further_charges_may_be_stable": true, "transition_levels": [{"charges": "+1/0", "above_valence_band_eV": 0.99, "below_conduction_band_eV": 2.1}]}, "structure": {"cell": {"a": 16.109, "b": 7.41, "c": 9.362, "beta": 116.67}, "sites": [["Cs", "4i", 0.2888, 0, 0.0665], ["Ba", "2a", 0, 0, 0], ["Ba", "4i", 0.1655, 0, 0.5117], ["Cu", "4h", 0, 0.2923, 0.5], ["Sb", "4i", 0.4336, 0, 0.7772], ["S", "4i", 0.3844, 0, 0.4906], ["S", "8j", 0.063, 0.1448, 0.7359], ["S", "8j", 0.1677, 0.2554, 0.2267]], "relaxed_in": "r²SCAN+rVV10", "starting_structure": "a calculated one from the Open Quantum Materials Database"}, "ground_state": {"method": "r²SCAN+rVV10", "program": "our DFT code", "energy_above_hull_meV_per_atom": 0, "magnetic_order": "none"}, "notes_on_the_results": {"notes": ["From another starting structure this defect rearranged the whole cell, so a lower form exists, its energies are upper limits, and its levels may be wrong.", "As the Fermi level rises through the gap, the defect's charge goes from +1 to 0. (+1/0) lies 0.99 eV above the valence-band top and 2.10 eV below the conduction-band bottom. No negative state was found to be stable in the gap.", "Counting from the valence-band top, the study from r²SCAN+rVV10's energies, in HSE06's gap of 2.4 eV, has no level in the gap.", "At a charge of +1, with one unpaired electron and 88% of the atoms' spin on one Cu, one S atom nearby moves 1.1 Å, to lie between two empty sites, and then has 2 Cu at 2.34 Å. At a charge of 0, one S atom nearby moves 1.1 Å, to lie between two empty sites, and then has 2 Cu at 2.38 Å.", "At a charge of +1, DD-RSH-CAM leaves a force of 1.3 eV/Å, net of any in the perfect cell, on an atom, so that state might gain up to some tenths of an eV by relaxing.", "No run was made at a negative charge, since the search stops where PBEsol shows no level of the defect's own for more electrons, so such a state isn't ruled out.", "In the study in r²SCAN, the last hole at a charge of +1 is bound hardly more deeply, if at all, than one that traps itself in the perfect crystal, which gains perhaps 0.16 eV with its self-interaction avoided. So it may belong or pass to the host, and that charge may not be stable.", "The remark that a lower form exists rests on runs at a charge of −3 and −4, beyond the charges that were calculated here. So a further charge may be stable, but that doesn't show a lower form at any of these."]}, "run_times": {"this_property": ["Our DFT code, r²SCAN DFPT permittivity and Born charges with their ground state (19 atoms, 36 k-points, further k-points of its own for the field's response): 53 s on 16 vCPUs (AMD EPYC).", "Our DFT code, RPA@r²SCAN dielectric matrix at one q-point with its ground state (19 atoms, 3 k-points, 2,083 empty bands, 150 eV screening cutoff): 2.4 min on 16 vCPUs (Intel Xeon).", "Our DFT code, DD-RSH-CAM single point (19 atoms, 3×3×3 k-mesh): 5.9 min on 16 vCPUs (Intel Xeon).", "Our DFT code, DD-RSH-CAM's screened stand-in single point with band energies (19 atoms, 3×3×3 k-mesh, bands at 3 k-points): 12 min on 16 vCPUs (Intel Xeon).", "Our DFT code, r²SCAN single point (19 atoms, 3×3×3 k-mesh): 12 s on 4 vCPUs (AMD EPYC).", "Our DFT code, r²SCAN single point (19 atoms, 100 k-points): 11 s on 16 vCPUs (AMD EPYC).", "Our DFT code, r²SCAN single point with band energies, 3 runs (19 atoms, 3×3×3 k-mesh): from 11 s (bands at 17 k-points) to 16 s (bands at 68 k-points) on 16 vCPUs (AMD EPYC), summing to 41 s.", "Our DFT code, HSE06 single point with band energies (19 atoms, 3×3×3 k-mesh, bands at 3 k-points): 3.1 min on 16 vCPUs (AMD EPYC).", "Our DFT code, r²SCAN single point with band energies (19 atoms, 36 k-points, bands at 4 k-points): 32 s on 4 vCPUs (Intel Xeon).", "Our DFT code, r²SCAN DFPT Γ-point phonons, permittivity and Born charges with their ground state (19 atoms, 36 k-points, further k-points of its own for the field's response): 64 s on 16 vCPUs (AMD EPYC).", "pydefect, finite-size charge corrections, 13 runs: 1 to 4 s each on 4 vCPUs (AMD EPYC), summing to 36 s.", "Its runs, timed or not, include those on the perfect crystal, and the semilocal search for the defect's structures."]}}